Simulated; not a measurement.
{"formula": "MgVIr2", "space_group": "P4/mmm", "property": "Bader charges", "method": {"name": "r²SCAN, with Bader's analysis of the density", "program": "our DFT code", "known_error": "In our tests on over 100 crystals, our DFT code's and VASP's mean charges of an element differed by 0.01 e in the median, and by about 0.3 e at most, in perchlorates, where our DFT code's match a calculation with all the electrons."}, "notes": ["A Bader charge is not an oxidation state: in a salt it's usually smaller, and in an alloy it also counts how the atoms share the space.", "Our own script averages the atoms' charges, and gives any maximum of the density on a bond between two like atoms of a non-metal or metalloid to those atoms.", "Electrons between the atoms, as in an electride, count as an atom's unless the density has a maximum there.", "The values leave out spin–orbit coupling.", "The remaining notes are on the crystal's structure and ground state.", "r²SCAN can give a metal moments that are too large, or that the real one lacks, and can choose the wrong order."], "caution": "The crystal's structure or ground state is in some doubt; see the notes after the results.", "values": {"mean_charges_e": {"Mg": 1.61, "V": 1.34, "Ir": -1.47}, "mean_basin_volumes_Å3": {"Mg": 5.1, "V": 8.5, "Ir": 22.0}}, "structure": {"cell": {"a": 2.892, "c": 6.887}, "sites": [["Mg", "1a", 0, 0, 0], ["V", "1b", 0, 0, 0.5], ["Ir", "2h", 0.5, 0.5, 0.2702]], "relaxed_in": "r²SCAN", "starting_structure": "a calculated one from the Alexandria database"}, "ground_state": {"method": "r²SCAN", "program": "our DFT code", "energy_above_hull_meV_per_atom": 8, "magnetic_order": "ferromagnetic", "kind_of_order_is_decided_in_this_method": false}, "notes_on_the_results": {"notes": ["The remaining notes are on the crystal's structure and ground state.", "Learned potentials relaxed some other structures of this formula and put them higher, and DFT didn't calculate them, so one may still be lower.", "The magnetic order is undecided, since the lowest states are too close to rank with confidence."]}, "run_times": {"this_property": ["Our DFT code, r²SCAN single point with Bader charges (4 atoms, 3,888 k-points, spin-polarised): 69 s on 4 vCPUs (AMD EPYC)."]}}